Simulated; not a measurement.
{"formula": "ZrNiSn", "space_group": "F-43m", "property": "relaxed structure and ground state", "method": {"name": "r²SCAN+D4", "program": "dft", "in_general": "The crystal is relaxed with density functional theory in a plane-wave PAW code, using r²SCAN+D4, with spin. That is r²SCAN, a meta-GGA functional, with the D4 correction for dispersion forces. DFT starts from a learned potential's guess (PET-MAD or PET-OMat) where that lies near the starting structure, and from the starting structure too where the guess goes far. A few collinear magnetic orders are tried wherever a moment survives, and the relaxation keeps the starting symmetry unless such an order lowers it. All this is at 0 K, for perfectly ordered crystals, without zero-point energy, spin–orbit coupling or a Hubbard U. D4 adds an attraction between pairs of atoms, whose strength goes by their elements, their numbers of neighbours and their estimated charges, and a term for triples. For many elements the pairs' strength can change abruptly with the number of neighbours, which put steps of up to 40 meV per atom in the energies of their measured crystals as we scaled the cells. Such steps turned up with Be, Na, Mg, K, Ca, Cr, Mn, Fe, Co, Ni, Rb, Sr, Tc, Ru, Pd, In, Sn, Cs, Ba, Eu, Re, Os, Tl and Pb, though seldom with some of them. Smaller ones, of up to about 7 meV per atom, also turned up with some of the other elements, most often Mo and W."}, "notes": ["The dispersion term of r²SCAN+D4 can change abruptly with an atom's number of neighbours. As we scaled measured crystals' cells, this put steps of up to 12 meV per atom in the energies of some with Ni, and of up to 7 meV per atom in the energies of some with Sn. We didn't check this crystal or its elements' references for such a step. One could make its cell and energy wrong."], "structure": {"cell": {"a": 6.1}, "sites": [["Zr", "4a", 0, 0, 0], ["Ni", "4c", 0.25, 0.25, 0.25], ["Sn", "4b", 0.5, 0.5, 0.5]], "relaxed_in": "r²SCAN+D4", "starting_structure": "a calculated one from the Materials Project", "before_relaxation": {"space_group": "F-43m", "cell": {"a": 6.115}, "sites": [["Zr", "4a", 0, 0, 0], ["Ni", "4c", 0.25, 0.25, 0.25], ["Sn", "4b", 0.5, 0.5, 0.5]]}}, "values": {"volume_Å3_per_atom": 18.92, "density_g_per_cm3": 7.86, "formation_energy_eV_per_atom": -0.76, "band_gap_eV": 0.62, "least_direct_gap_eV": 1.16, "magnetic_order": "none"}, "notes_on_the_results": {"notes": ["Relaxed ZrNiSn: space group F-43m, 3 atoms in the primitive cell, 18.92 Å³ per atom, 7.86 g/cm³", "Neighbours: Zr has 4 Ni at 2.64 Å and 6 Sn at 3.05 Å. Ni has 4 Sn at 2.64 Å and 4 Zr at 2.64 Å. Sn has 4 Ni at 2.64 Å and 6 Zr at 3.05 Å.", "Formation energy: −0.760 eV per atom, from ω-Zr (space group P6/mmm; r²SCAN+D4 puts this form 13 meV per atom lower than hcp Zr), ferromagnetic fcc Ni (space group Fm-3m) and grey Sn (space group Fd-3m).", "Magnetism: no moments survive from a start with parallel spins.", "Band gap (r²SCAN+D4): 0.62 eV, indirect, from Γ to X. The least direct gap is 1.16 eV, at X."]}, "run_times": {"this_calculation": ["r²SCAN+D4 single point, 3 runs (3 atoms): from 5 s (9×9×9 k-mesh) to 10 s (6×6×6 k-mesh, spin-polarised) on 4 vCPUs, summing to 21 s.", "r²SCAN+D4 relaxation (3 atoms, 7×7×7 k-mesh, 4 steps): 10 s on 4 vCPUs (Intel Xeon).", "r²SCAN+D4 single point with band energies, 2 runs (3 atoms, 7×7×7 k-mesh): 5 s (bands at 6 k-points) and 7 s (bands at 84 k-points) on 4 vCPUs (AMD EPYC).", "Together these used 2.9 vCPU-minutes."]}}